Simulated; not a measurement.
{"formula": "YPtCuAl2", "space_group": "I4mm", "property": "electric field gradients and quadrupole couplings", "method": {"name": "r²SCAN", "program": "dft", "known_error": "These runs use's own PAW data, which differ from the ground state's."}, "notes": ["The gradients are for atoms at rest. Vzz is the tensor's principal value of largest size. A coupling is the size of eQVzz/h, for the isotope's tabulated quadrupole moment Q (Stone, IAEA, INDC(NDS)-0833, 2021).", "Spin–orbit coupling is left out, which can move the gradients at and beside Pt. In our tests it moved some heavy elements' by next to nothing, and Bi's in Bi₂Se₃ by over half.", "We haven't compared a gradient at Pt with measurement, so the known error doesn't cover it."], "caution": "Some of these results are doubtful; see the notes after them.", "values": {"sites": {"Y": {"Vzz_1e21_V_per_m2": 7.18, "asymmetry": 0.0}, "Pt": {"Vzz_1e21_V_per_m2": -5.92, "asymmetry": 0.0, "Vzz_axis": "along c (towards a neighbouring Cu)"}, "Cu": {"Vzz_1e21_V_per_m2": -1.68, "asymmetry": 0.0, "isotope": "63Cu", "quadrupole_coupling_size_MHz": 8.93, "highest_NQR_line_MHz": 4.46}, "Al": {"Vzz_1e21_V_per_m2": 0.98, "asymmetry": 0.48, "isotope": "27Al", "quadrupole_coupling_size_MHz": 3.47, "highest_NQR_line_MHz": 1.0}}}, "structure": {"cell": {"a": 4.036, "c": 10.899}, "sites": [["Y", "2a", 0, 0, 0], ["Pt", "2a", 0, 0, 0.3786], ["Cu", "2a", 0, 0, 0.6093], ["Al", "4b", 0, 0.5, 0.2419]], "relaxed_in": "r²SCAN", "starting_structure": "a calculated one from the Open Quantum Materials Database"}, "ground_state": {"method": "r²SCAN", "program": "dft", "energy_above_hull_meV_per_atom": 65, "magnetic_order": "none"}, "notes_on_the_results": {"notes": ["At Pt, a coarser mesh of k-points changes the gradient by 8%.", "By Löwdin's projections in the DFT code, Pt's d orbitals hold 9.08 electrons, and dxy + dx²−y² − (dxz + dyz)/2 − dz² is +0.01, with z along the axis of Vzz. These counts move charge from anions to cations, so they compare only between sites with like neighbours, and to about 0.03 electron. A positive imbalance makes Vzz more positive, but uneven p orbitals, which aren't counted, often outweigh it.", "The gradient at Pt is what is left of large parts that cancel.", "At Y, Cu and Al, a coarser mesh of k-points may change the gradient by up to a quarter, or by 0.04 × 10²¹ V/m² where it is small."]}, "run_times": {"this_property": ["r²SCAN single point with electric field gradients (5 atoms, 4,608 k-points): 54 s on 4 vCPUs (Intel Xeon).", "r²SCAN single point with electric field gradients on a coarser k-mesh as a check (5 atoms, 2,048 k-points): 24 s on 4 vCPUs (Intel Xeon).", "r²SCAN single point (5 atoms, 972 k-points): 16 s on 4 vCPUs (AMD EPYC).", "Together these used 6.3 vCPU-minutes."]}}